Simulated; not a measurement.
{"formula": "Bi8Te9", "space_group": "R-3m", "property": "shifts of the vibrations at Γ with pressure", "method": {"name": "harmonic modes at Γ, from force constants by displacements in r²SCAN+rVV10, in cells with 2% less and more volume, with the shape and atoms relaxed", "program": "The DFT code, with our own scripts for the modes and their slopes", "known_error": "In our only test on a metal, Sb, the slope was nearly twice the measured one, while in 14 insulators without moments, half of 62 measured slopes, all under 10 cm⁻¹ per GPa, were met within 0.4."}, "notes": ["A Grüneisen parameter is −d ln ν/d ln V, and a slope is that times the frequency over the bulk modulus, both at zero pressure and 0 K.", "Under 50 cm⁻¹ neither a Grüneisen parameter nor a slope counts as a value, since a small error in the forces can change them much.", "In our tests, two codes' Grüneisen parameters differed by up to 0.15 for lines above 170 cm⁻¹, and mostly by up to 0.4 for those from 90 to 150, and none under 90 was compared. For a line near 90 cm⁻¹ that pressure softens fast, they were −5.9 and −4.4.", "The k-points can move a metal's low modes far: in our tests a denser mesh raised one by half in one metal, and made a large imaginary one real in another.", "The vibrations are calculated without spin–orbit coupling, which can shift them with such heavy atoms."], "caution": "Some of these results are doubtful; see the notes after them.", "values": {"highest_mode_slope_cm-1_per_GPa": 2.3, "highest_mode_gruneisen_parameter": 0.5, "least_gruneisen_parameter_of_modes_from_50_cm-1": 0.0, "modes": [{"frequency_cm-1": 13, "symmetry": "Eg", "allowed_in": "Raman", "gruneisen_parameter": null, "slope_cm-1_per_GPa": null, "kinetic_energy_and_motion": "Bi 60%, Te 40%"}, {"frequency_cm-1": 13, "symmetry": "Eu", "allowed_in": "infrared", "gruneisen_parameter": null, "slope_cm-1_per_GPa": null, "kinetic_energy_and_motion": "Bi 65%, Te 35%"}, {"frequency_cm-1": 18, "symmetry": "A2u", "allowed_in": "infrared", "gruneisen_parameter": null, "slope_cm-1_per_GPa": null, "kinetic_energy_and_motion": "Bi 61%, Te 39%"}, {"frequency_cm-1": 18, "symmetry": "A1g", "allowed_in": "Raman", "gruneisen_parameter": null, "slope_cm-1_per_GPa": null, "kinetic_energy_and_motion": "Bi 53%, Te 47%"}, {"frequency_cm-1": 22, "symmetry": "Eu", "allowed_in": "infrared", "gruneisen_parameter": null, "slope_cm-1_per_GPa": null, "kinetic_energy_and_motion": "Bi 92%"}, {"frequency_cm-1": 31, "symmetry": "A2u", "allowed_in": "infrared", "gruneisen_parameter": null, "slope_cm-1_per_GPa": null, "kinetic_energy_and_motion": "Bi 83%, Te 17%"}, {"frequency_cm-1": 37, "symmetry": "Eg", "allowed_in": "Raman", "gruneisen_parameter": null, "slope_cm-1_per_GPa": null, "kinetic_energy_and_motion": "Bi 70%, Te 30%"}, {"frequency_cm-1": 38, "symmetry": "Eu", "allowed_in": "infrared", "gruneisen_parameter": null, "slope_cm-1_per_GPa": null, "kinetic_energy_and_motion": "Bi 72%, Te 28%"}, {"frequency_cm-1": 38, "symmetry": "Eg", "allowed_in": "Raman", "gruneisen_parameter": null, "slope_cm-1_per_GPa": null, "kinetic_energy_and_motion": "Bi 72%, Te 28%"}, {"frequency_cm-1": 56, "symmetry": "A1g", "allowed_in": "Raman", "gruneisen_parameter": 0.9, "slope_cm-1_per_GPa": 1.8, "kinetic_energy_and_motion": "Bi 53%, Te 47%"}, {"frequency_cm-1": 59, "symmetry": "A2u", "allowed_in": "infrared", "gruneisen_parameter": 1.8, "slope_cm-1_per_GPa": 3.5, "kinetic_energy_and_motion": "Bi 56%, Te 44%"}, {"frequency_cm-1": 60, "symmetry": "A1g", "allowed_in": "Raman", "gruneisen_parameter": 1.8, "slope_cm-1_per_GPa": 3.6, "kinetic_energy_and_motion": "Bi 54%, Te 46%"}, {"frequency_cm-1": 67, "symmetry": "Eu", "allowed_in": "infrared", "gruneisen_parameter": 2.1, "slope_cm-1_per_GPa": 4.8, "kinetic_energy_and_motion": "Te 59%, Bi 41%; stretches Bi–Te"}, {"frequency_cm-1": 75, "symmetry": "Eg", "allowed_in": "Raman", "gruneisen_parameter": 2.5, "slope_cm-1_per_GPa": 6.5, "kinetic_energy_and_motion": "Te 67%, Bi 33%; stretches Bi–Te"}, {"frequency_cm-1": 76, "symmetry": "Eu", "allowed_in": "infrared", "gruneisen_parameter": 2.9, "slope_cm-1_per_GPa": 7.4, "kinetic_energy_and_motion": "Te 70%, Bi 30%; stretches Bi–Te"}, {"frequency_cm-1": 102, "symmetry": "Eg", "allowed_in": "Raman", "gruneisen_parameter": 0.6, "slope_cm-1_per_GPa": 1.9, "kinetic_energy_and_motion": "Te 89%; stretches Bi–Te"}, {"frequency_cm-1": 102, "symmetry": "Eu", "allowed_in": "infrared", "gruneisen_parameter": 0.6, "slope_cm-1_per_GPa": 1.9, "kinetic_energy_and_motion": "Te 95%"}, {"frequency_cm-1": 103, "symmetry": "Eu", "allowed_in": "infrared", "gruneisen_parameter": 0.7, "slope_cm-1_per_GPa": 2.3, "kinetic_energy_and_motion": "Te 85%; stretches Bi–Te"}, {"frequency_cm-1": 104, "symmetry": "Eg", "allowed_in": "Raman", "gruneisen_parameter": 0.6, "slope_cm-1_per_GPa": 2.1, "kinetic_energy_and_motion": "Te 71%, Bi 29%; stretches Bi–Te"}, {"frequency_cm-1": 107, "symmetry": "Eu", "allowed_in": "infrared", "gruneisen_parameter": 1.0, "slope_cm-1_per_GPa": 3.5, "kinetic_energy_and_motion": "Te 79%, Bi 21%; stretches Bi–Te"}, {"frequency_cm-1": 108, "symmetry": "Eg", "allowed_in": "Raman", "gruneisen_parameter": 1.0, "slope_cm-1_per_GPa": 3.6, "kinetic_energy_and_motion": "Te 73%, Bi 27%; stretches Bi–Te"}, {"frequency_cm-1": 109, "symmetry": "A2u", "allowed_in": "infrared", "gruneisen_parameter": 0.4, "slope_cm-1_per_GPa": 1.5, "kinetic_energy_and_motion": "Te 94%; stretches Bi–Te"}, {"frequency_cm-1": 113, "symmetry": "Eg", "allowed_in": "Raman", "gruneisen_parameter": 0.3, "slope_cm-1_per_GPa": 1.1, "kinetic_energy_and_motion": "Bi 96%; stretches Bi–Bi"}, {"frequency_cm-1": 116, "symmetry": "A1g", "allowed_in": "Raman", "gruneisen_parameter": 0.7, "slope_cm-1_per_GPa": 2.7, "kinetic_energy_and_motion": "Te 100%; stretches Bi–Te"}, {"frequency_cm-1": 116, "symmetry": "A2u", "allowed_in": "infrared", "gruneisen_parameter": 0.7, "slope_cm-1_per_GPa": 2.9, "kinetic_energy_and_motion": "Te 100%; stretches Bi–Te"}, {"frequency_cm-1": 130, "symmetry": "A1g", "allowed_in": "Raman", "gruneisen_parameter": 0.0, "slope_cm-1_per_GPa": -0.1, "kinetic_energy_and_motion": "Bi 97%"}, {"frequency_cm-1": 132, "symmetry": "A2u", "allowed_in": "infrared", "gruneisen_parameter": 0.3, "slope_cm-1_per_GPa": 1.2, "kinetic_energy_and_motion": "Te 59%, Bi 41%; stretches Bi–Te"}, {"frequency_cm-1": 140, "symmetry": "A1g", "allowed_in": "Raman", "gruneisen_parameter": 0.6, "slope_cm-1_per_GPa": 2.6, "kinetic_energy_and_motion": "Te 51%, Bi 49%; stretches Bi–Te"}, {"frequency_cm-1": 141, "symmetry": "A2u", "allowed_in": "infrared", "gruneisen_parameter": 0.6, "slope_cm-1_per_GPa": 2.9, "kinetic_energy_and_motion": "Te 53%, Bi 47%; stretches Bi–Te"}, {"frequency_cm-1": 143, "symmetry": "A1g", "allowed_in": "Raman", "gruneisen_parameter": 0.4, "slope_cm-1_per_GPa": 2.0, "kinetic_energy_and_motion": "Te 53%, Bi 47%; stretches Bi–Te"}, {"frequency_cm-1": 143, "symmetry": "A2u", "allowed_in": "infrared", "gruneisen_parameter": 0.4, "slope_cm-1_per_GPa": 2.1, "kinetic_energy_and_motion": "Te 54%, Bi 46%; stretches Bi–Te"}, {"frequency_cm-1": 144, "symmetry": "A1g", "allowed_in": "Raman", "gruneisen_parameter": 0.5, "slope_cm-1_per_GPa": 2.3, "kinetic_energy_and_motion": "Te 53%, Bi 47%; stretches Bi–Te"}], "bulk_modulus_GPa": 30, "percent_change_of_axes_for_1_percent_of_volume": {"a": 0.17, "c": 0.65}}, "structure": {"cell": {"a": 4.414, "c": 105.661}, "sites": [["Bi", "6c", 0, 0, 0.1176], ["Bi", "6c", 0, 0, 0.1745], ["Bi", "6c", 0, 0, 0.3526], ["Bi", "6c", 0, 0, 0.4126], ["Te", "3a", 0, 0, 0], ["Te", "6c", 0, 0, 0.0632], ["Te", "6c", 0, 0, 0.2348], ["Te", "6c", 0, 0, 0.298], ["Te", "6c", 0, 0, 0.4672]], "relaxed_in": "r²SCAN+rVV10", "starting_structure": "a calculated one from the Materials Project"}, "ground_state": {"method": "r²SCAN+rVV10", "program": "dft", "energy_above_hull_meV_per_atom": 1, "magnetic_order": "none"}, "notes_on_the_results": {"notes": ["If it's really a metal, free electrons largely hide the infrared lines.", "The lowest frequency is too near zero to tell whether the crystal would distort, since for such a vibration a real one under 20 cm⁻¹ can't be told from an imaginary one.", "A separate calculation of its harmonic spectrum, by frozen waves, found no imaginary mode at its own wavevectors.", "The remaining notes are on the crystal's structure and ground state.", "The ground state's bands, in r²SCAN+rVV10, touch or overlap only slightly, and that functional can close a real gap.", "Spin–orbit coupling takes the ground state's density of states at the Fermi level from 0.01 to 0.07 per eV per atom."]}, "run_times": {"this_property": ["r²SCAN+rVV10 relaxation in a fixed cell, 7 runs (17 atoms, 100 k-points): from 14 s (1 step) to 38 s (6 steps) on 16 vCPUs (AMD EPYC), summing to 3.1 min.", "r²SCAN+rVV10 finite-difference Γ-point phonons with their ground state, 3 runs (17 atoms, 169 k-points): 39 to 67 min each on 16 vCPUs, summing to 2.4 h.", "Together these used 40 vCPU-hours."]}}